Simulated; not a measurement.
{"formula": "BaMnO3", "space_group": "P-6m2", "property": "band gap", "method": {"name": "HSE06, without phonons or spin–orbit coupling", "program": "dft", "known_error": "In our tests on 44 magnetic insulators of 3d metals, HSE06 missed the measured gap, mostly an edge of absorption, by 0.7 eV on average, and was usually too wide."}, "notes": ["Excitations within a partly filled d shell can absorb light far below this gap.", "The remaining notes are on the crystal's structure and ground state.", "r²SCAN+U can choose the wrong magnetic order, or give one to a crystal that really has none."], "values": {"band_gap_eV": 3.5, "gap_type": "direct", "valence_top_at": "Γ", "conduction_bottom_at": "Γ", "least_direct_gap_eV": 3.5, "sizes_of_the_largest_moments_within_atomic_spheres_μB": {"Mn": 2.62}}, "measured": ["Measured on BaMnO3 (hexagonal, P63/mmc): ordered moment 3 μB (for Mn, 1.8 K).", "Measured on BaMnO3 (P63/mmc): ordered moment 1.31 μB (for Mn, 1.7 K, neutron powder diffraction)."], "structure": {"cell": {"a": 5.67, "c": 14.022}, "sites": [["Ba", "1a", 0, 0, 0], ["Ba", "1d", "1/3", "2/3", 0.5], ["Ba", "2g", 0, 0, 0.3341], ["Ba", "2i", "2/3", "1/3", 0.1648], ["Mn", "2h", "1/3", "2/3", 0.0873], ["Mn", "2h", "1/3", "2/3", 0.2642], ["Mn", "2i", "2/3", "1/3", 0.4095], ["O", "3j", 0.4823, 0.5177, 0], ["O", "3k", 0.8111, 0.1889, 0.5], ["O", "6n", 0.1862, 0.8138, 0.1738], ["O", "6n", 0.5004, 0.4996, 0.3355]], "relaxed_in": "r²SCAN+U (U = 1.7 eV on Mn)", "starting_structure": "a calculated one from the Materials Project"}, "ground_state": {"method": "r²SCAN+U", "program": "dft", "energy_above_hull_meV_per_atom": 0, "band_gap_eV": 2.32, "magnetic_order": "antiferromagnetic"}, "run_times": {"this_property": ["HSE06 single point with band energies (30 atoms, 32 k-points, bands at 2 k-points, spin-polarised): 96 s on 16 vCPUs (AMD EPYC)."]}}